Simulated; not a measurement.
{"formula": "K2AuP", "space_group": "Cmcm", "property": "Seebeck coefficient against doping and temperature", "of": {"carriers": "holes"}, "method": {"name": "Boltzmann equation at a constant relaxation time, on r²SCAN's bands with spin–orbit coupling and without rVV10", "program": "The DFT code and BoltzTraP2 26.3.1", "known_error": "In our only tests with gaps over 1 eV in r²SCAN, on three oxides and TiCoSb, whose gaps reach 2.2 eV, it fell short of all 14 measured coefficients, typically by a third."}, "notes": ["BoltzTraP2 interpolated the bands from 319 k-points that symmetry leaves distinct, and misses further points near the edges by about 1 meV.", "Each mass is that of one parabolic band with as many holes and the same conductivity or Seebeck coefficient. Those are of the holes alone, and count the undoped crystal's own among them.", "The values without an axis are for grains of all orientations side by side.", "While one sign of carrier conducts, the coefficient depends on how the relaxation time changes with energy, and not on its length. The second set of values has scattering in proportion to the density of states, which in doped crystals missed measurements by more, nearly always falling short, and sometimes had the wrong sign.", "Doping only moves the Fermi level in the static crystal's bands, which is crude at 10²¹ per cm³. Phonon drag and polarons are left out, and whether the crystal can be so doped or so heated isn't calculated.", "The remaining notes are on the crystal's structure and ground state.", "The gap in r²SCAN+rVV10 is typically 20 to 30% too narrow, by our tests."], "caution": "Some of these results are doubtful; see the notes after them.", "structure": {"cell": {"a": 9.68, "b": 7.396, "c": 6.086}, "sites": [["K", "8g", 0.1716, 0.3541, 0.25], ["Au", "4a", 0, 0, 0], ["P", "4c", 0, 0.7485, 0.25]], "relaxed_in": "r²SCAN+rVV10", "starting_structure": "a measured one from the Crystallography Open Database"}, "values": {"net_doping_per_cm3": [1e+18, 1e+19, 1e+20, 1e+21], "seebeck_coefficient_microvolt_per_K": {"300 K": [653, 456, 265, 103], "600 K": [743, 545, 348, 160], "900 K": [185, 576, 389, 195]}, "seebeck_coefficient_with_scattering_by_density_of_states_microvolt_per_K": {"300 K": [562, 366, 183, 71], "600 K": [688, 500, 307, 151], "900 K": [-592, 408, 385, 213]}, "seebeck_coefficient_by_axis_microvolt_per_K": {"a": {"300 K": [584, 386, 192, 16], "600 K": [669, 472, 275, 100], "900 K": [-99, 515, 340, 163]}, "b": {"300 K": [644, 447, 256, 85], "600 K": [709, 511, 312, 111], "900 K": [487, 530, 334, 129]}, "c": {"300 K": [694, 496, 302, 130], "600 K": [782, 585, 387, 195], "900 K": [113, 607, 423, 225]}}, "conductivity_over_relaxation_time_1e18_per_ohm_m_s": {"300 K": [0.011, 0.11, 1.1, 8.7], "600 K": [0.0086, 0.086, 0.85, 7.6], "900 K": [0.013, 0.075, 0.74, 6.9]}, "conductivity_over_relaxation_time_by_axis_1e18_per_ohm_m_s": {"a": {"300 K": [0.0053, 0.052, 0.46, 1.6], "600 K": [0.0022, 0.022, 0.21, 1.2], "900 K": [0.0034, 0.014, 0.14, 1.0]}, "b": {"300 K": [0.016, 0.16, 1.5, 11], "600 K": [0.01, 0.1, 1.0, 8.1], "900 K": [0.0093, 0.074, 0.72, 5.8]}, "c": {"300 K": [0.012, 0.12, 1.3, 13], "600 K": [0.013, 0.13, 1.3, 13], "900 K": [0.026, 0.14, 1.4, 14]}}, "undoped_seebeck_coefficient_microvolt_per_K": {"600 K": -743, "900 K": -523}, "undoped_seebeck_coefficient_with_scattering_by_density_of_states_microvolt_per_K": {"600 K": -873, "900 K": -580}, "undoped_seebeck_coefficient_by_axis_microvolt_per_K": {"a": {"600 K": -811, "900 K": -568}, "b": {"600 K": -358, "900 K": -280}, "c": {"600 K": -804, "900 K": -556}}, "undoped_conductivity_over_relaxation_time_1e18_per_ohm_m_s": {"600 K": 0.00042, "900 K": 0.022}, "undoped_conductivity_over_relaxation_time_by_axis_1e18_per_ohm_m_s": {"a": {"600 K": 0.00017, "900 K": 0.0081}, "b": {"600 K": 0.00018, "900 K": 0.008}, "c": {"600 K": 0.00091, "900 K": 0.049}}, "undoped_carriers_of_each_sign_per_cm3": {"600 K": 4600000000000000.0, "900 K": 2.6e+17}, "fermi_level_below_the_valence_band_top_eV": {"300 K": [-0.13, -0.07, 0.0, 0.09], "600 K": [-0.32, -0.2, -0.08, 0.06], "900 K": [-0.53, -0.36, -0.18, 0.02]}, "conductivity_mass_in_electron_masses": {"300 K": [2.5, 2.5, 2.6, 3.2], "600 K": [3.3, 3.3, 3.3, 3.7], "900 K": [3.8, 3.8, 3.8, 4.1]}, "seebeck_mass_in_electron_masses": {"300 K": [3.4, 3.5, 3.6, 3.7], "600 K": [3.5, 3.5, 3.5, 3.4], "900 K": [3.2, 3.2, 3.2, 3.1]}, "highest_power_factor_over_relaxation_time_1e10_W_per_m_K2_s": {"300 K": 10, "600 K": 19, "900 K": 26}, "doping_at_that_power_factor_per_cm3": {"300 K": 5e+20, "600 K": 9e+20, "900 K": 1e+21}, "seebeck_coefficient_at_that_power_factor_microvolt_per_K": {"300 K": 150, "600 K": 172, "900 K": 195}, "gap_of_these_bands_eV": 1.04}, "ground_state": {"method": "r²SCAN+rVV10", "program": "dft", "energy_above_hull_meV_per_atom": 0, "magnetic_order": "none"}, "notes_on_the_results": {"notes": ["The undoped crystal's own electrons and holes change the coefficient by 10 μV/K or more up to 10¹⁹ per cm³ at 900 K, and the second set's often at heavier doping and lower temperature too. Those values hang on the gap, and on giving electrons and holes the same relaxation time. r²SCAN usually makes a gap too narrow. HSE06 gives these bands a gap of 1.41 eV.", "The bands have a gap of 1.04 eV, against a gap of 1.13 eV without spin–orbit coupling.", "Within 0.3 eV of their top, the valence bands have maxima at Γ (one valley) and at the zone-boundary point k = (1, 0, 0) (one valley, 0.01 eV lower). Here k is in the reciprocal axes of the conventional cell. Valleys with a barrier of under 15 meV between them count as one.", "The undoped values hang on the gap, and the coefficient above all on the assumption that electrons and holes have the same relaxation time. At 600 K they hold only for a perfect crystal, since a real one's defects can outnumber so few carriers. At 600 K the coefficient can be tens of μV/K off, since the sums count no state over 18 kT from the Fermi level. At 300 K the gap is too wide for the sums to give them.", "The highest power factor is sought among the dopings of 10¹⁷ to 10²¹ per cm³ that give the coefficient the carriers' own sign, and leave the Fermi level within 0.5 eV of the gap. At 900 K it is still rising at one of those limits."]}, "run_times": {"this_property": ["r²SCAN single point, 2 runs (8 atoms): 8 s (48 k-points) and 9 s (180 k-points) on 4 vCPUs (AMD EPYC).", "r²SCAN single point with band energies, 2 runs (8 atoms, 48 k-points): 8 s (bands at 8 k-points) and 9 s (bands at 70 k-points) on 4 vCPUs (AMD EPYC).", "r²SCAN+SOC single point with band energies, 4 runs (8 atoms, 48 k-points): from 9 s (bands at 39 k-points) to 27 s (bands at 157 k-points) on 16 vCPUs (AMD EPYC), summing to 61 s.", "BoltzTraP2, band interpolation and Boltzmann transport (8 atoms, 7 bands, 319 irreducible k-points): 9 s on 4 vCPUs (AMD EPYC).", "BoltzTraP2, band interpolation and search for valleys (8 atoms, 7 bands, 319 irreducible k-points): 6 s on 4 vCPUs (AMD EPYC).", "Together these used 20 vCPU-minutes."]}}